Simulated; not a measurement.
{"formula": "Sn2Sb2Te5", "space_group": "P-3m1", "property": "plasma frequency and Fermi velocity", "method": {"name": "r²SCAN+rVV10", "program": "The DFT code and BoltzTraP2 26.3.1", "known_error": "In our tests on 28 metals, its plasma frequencies missed the measured ones by 13% in the median and were mostly too high, most of all in the magnets Fe and FeSn, at 1.7 and 2.6 times the measured."}, "notes": ["BoltzTraP2 interpolated the bands from 12729 irreducible k-points. The sums over the Fermi surface are at 300 K, without spin–orbit coupling. The plasma frequency is Drude's, unscreened. All electrons are taken to have one mean free path λ, which isn't calculated. Correlations that make electrons heavier are left out."], "caution": "Some of these results are doubtful; see the notes after them.", "values": {"plasma_frequency_eV": 1.15, "rms_fermi_velocity_1e5_m_per_s": 4.67, "resistivity_times_mean_free_path_1e-16_ohm_m2": 199, "lowest_plasma_frequency_eV": 0.71, "highest_plasma_frequency_eV": 1.32, "resistivity_times_mean_free_path_along_best_axis_1e-16_ohm_m2": 152, "resistivity_times_mean_free_path_along_worst_axis_1e-16_ohm_m2": 523}, "structure": {"cell": {"a": 4.338, "c": 18.012}, "sites": [["Sn", "2c", 0, 0, 0.3293], ["Sb", "2d", "1/3", "2/3", 0.1075], ["Te", "1a", 0, 0, 0], ["Te", "2d", "1/3", "2/3", 0.4164], ["Te", "2d", "1/3", "2/3", 0.7983]], "relaxed_in": "r²SCAN+rVV10", "starting_structure": "a calculated one from the Alexandria database"}, "ground_state": {"method": "r²SCAN+rVV10", "program": "dft", "energy_above_hull_meV_per_atom": 16, "magnetic_order": "none"}, "notes_on_the_results": {"notes": ["The plasma frequency is 1.32 eV in the ab plane and 0.71 along c, with a root mean square of 1.15. On their own k-mesh, these sums have 0.076 states per eV and atom at the Fermi level.", "The resistivity times λ is 152 × 10⁻¹⁶ Ω m² in the ab plane and 523 along c, with a harmonic mean of 199.", "In this method it has few carriers, whose number rests on a slight overlap of the bands, so these figures are only rough.", "The remaining notes are on the crystal's structure and ground state.", "The ground state's bands, in r²SCAN+rVV10, touch or overlap only slightly, and that functional can close a real gap.", "Spin–orbit coupling takes the ground state's density of states at the Fermi level from 0.07 to 0.03 per eV per atom."]}, "run_times": {"this_property": ["r²SCAN+rVV10 single point with band energies, 21 runs (9 atoms, 225 k-points): from 8 s (bands at 38 k-points) to 95 s (bands at 1,819 k-points) on 16 vCPUs (AMD EPYC), summing to 16 min.", "BoltzTraP2, band interpolation and Boltzmann transport, 5 runs (9 atoms): from 2 s (4 bands, 38 irreducible k-points) to 20 s (5 bands, 1,542 irreducible k-points) on 4 vCPUs (AMD EPYC), summing to 33 s.", "BoltzTraP2, band interpolation and Boltzmann transport, 2 runs (9 atoms, 5 bands): 67 s (4,197 irreducible k-points) and 14 min (12,729 irreducible k-points) on 32 vCPUs (AMD EPYC).", "Together these used 12 vCPU-hours."]}}